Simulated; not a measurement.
{"formula": "In3GaAs4", "space_group": "P-43m", "property": "surface energy and band edges", "of": {"face": "(2 1 0)", "termination": "half a plane of InGa, with As at 0.64 Å beneath it as cut"}, "method": {"name": "r²SCAN+rVV10 on a slab, with HSE06 for the band edges that are marked so", "program": "dft", "known_error": "In our tests on ten faces, ionisation energies were on average 0.4 eV off in HSE06 and 0.8 in r²SCAN, and up to 1.1 and 1.7 too low (MgO), and seven faces' affinities 0.3 and 0.4 eV off on average, and up to 0.9 and 1.2; the surface energy is untested."}, "notes": ["The band edges are the crystal's own, and leave out the face's states in the gap.", "The cut leaves half of one plane on each side, and a face that ends in a whole plane can have very different values.", "The cut breaks 7.5 In–As (2.62 Å) and 2.5 Ga–As (2.48 Å) bonds per nm², for the two new faces together.", "The slab is bare and stoichiometric. A learned potential (PET-OMat) chose its cut and starting positions, from which r²SCAN+rVV10 relaxed it, with its middle held. A reconstruction may have been missed."], "caution": "Some of these results are doubtful; see the notes after them.", "values": {"surface_energy_J_per_m2": 1.01, "ionisation_energy_eV": 4.89, "electron_affinity_eV": 4.62, "ionisation_energy_hse06_eV": 5.0, "electron_affinity_hse06_eV": 4.41, "filled_surface_states_above_valence_top_eV": 0.38, "tensile_surface_stress_averaged_over_directions_N_per_m": 1.1, "outer_atoms_move_out_from_slab_middle_A": {"In": -0.71, "Ga": -1.17}}, "structure": {"cell": {"a": 5.973}, "sites": [["In", "3c", 0, 0.5, 0.5], ["Ga", "1a", 0, 0, 0], ["As", "4e", 0.2395, 0.2395, 0.2395]], "relaxed_in": "r²SCAN+rVV10", "starting_structure": "an ordered model of a disordered alloy, made by putting other elements into a structure from the Materials Project or the Crystallography Open Database and relaxing it with the learned potential PET-OMat", "slab": {"atoms": 96, "thickness_A": 16.0, "surface_cell": {"a": 11.95, "b": 13.36, "gamma": 90.0}}}, "ground_state": {"method": "r²SCAN+rVV10", "program": "dft", "energy_above_hull_meV_per_atom": 15, "magnetic_order": "none"}, "notes_on_the_results": {"notes": ["Relaxing forms new As–As bonds of 2.56 Å.", "It moves Ga atoms by up to 1.3 Å, so the values are of a face that has rearranged, and may no longer end as it was cut.", "The whole of the slab's own gap lies at least 0.1 eV above the crystal's gap. In a thick crystal, charge would pass between the face and the inside and bend the bands, so the ionisation energy and the affinity may be too high by about as much.", "Another cut of this face gives 0.91 J/m², as the mean of its two sides.", "Another cut of this face gives 0.96 J/m², as the mean of its two sides.", "The remaining notes are on the crystal's structure and ground state.", "In r²SCAN+rVV10, a gap as narrow as this crystal's is often half the real one, or less."]}, "run_times": {"this_property": ["The learned potential PET-OMat, first guess at the structure, which DFT may not use (8 atoms): 10 s on 4 vCPUs (AMD EPYC).", "The learned potential PET-OMat, screening and relaxations of candidate slabs, 4 runs (at most 128 atoms): from 49 s (1 face) to 4.0 min (9 faces) on 16 vCPUs, summing to 7.5 min.", "r²SCAN+rVV10 single point, 20 runs: from 13 s (24 atoms, 25 k-points, cell with vacuum) to 8.3 min (96 atoms, 25 k-points, cell with vacuum) on 16 vCPUs (AMD EPYC), summing to 37 min.", "r²SCAN+rVV10 single point, 10 runs: from 7 s (8 atoms, 150 k-points) to 2.9 min (32 atoms, 15 k-points, cell with vacuum) on 4 vCPUs, summing to 10 min.", "r²SCAN+rVV10 relaxation in a fixed cell (24 atoms, 12 k-points, cell with vacuum, 4 steps): 1.8 min on 4 vCPUs (Intel Xeon 6975P-C).", "r²SCAN+rVV10 relaxation in a fixed cell, 9 runs (cell with vacuum): from 18 s (24 atoms, 16 k-points, 4 steps) to 6.7 min (96 atoms, 12 k-points, 6 steps) on 16 vCPUs, summing to 22 min.", "r²SCAN+rVV10 relaxation in a fixed cell (32 atoms, 8 k-points, cell with vacuum, 6 steps): 5 s on one H100 GPU.", "r²SCAN+rVV10 single point with band energies, 5 runs (cell with vacuum): from 32 s (32 atoms, 25 k-points, bands at 20 k-points) to 10 min (96 atoms, 25 k-points, bands at 14 k-points) on 16 vCPUs (AMD EPYC), summing to 21 min.", "r²SCAN+rVV10 single point with band energies (8 atoms, 5×5×5 k-mesh, bands at 1 k-point): 7 s on 4 vCPUs (AMD EPYC).", "HSE06 single point with band energies, 2 runs (8 atoms, 5×5×5 k-mesh): 21 s (bands at 1 k-point) and 75 s (bands at 3 k-points) on 16 vCPUs.", "HSE06 single point, 3 runs (cell with vacuum): from 4.9 min (24 atoms, 9 k-points) to 18 min (32 atoms, 6 k-points) on 16 vCPUs (AMD EPYC), summing to 32 min.", "HSE06 single point, 2 runs (64 atoms, 4 k-points, cell with vacuum): 2.1 to 2.7 h each on 32 vCPUs (Intel Xeon).", "Together these used 188 vCPU-hours and 5 s of an H100.", "These runs were for 6 cuts of its faces together."]}}